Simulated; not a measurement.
{"formula": "ScSnTe", "space_group": "P4/nmm", "property": "Mössbauer parameters", "of": {"nucleus": "119Sn"}, "method": {"name": "r²SCAN+rVV10", "program": "dft", "known_error": "In our tests its isomer shifts missed 27 measured ones by 0.12 mm/s on average, and its splittings were typically a quarter off, and too large for tin(II)."}, "notes": ["The parameters are for atoms at rest. Velocities are for the γ ray of 23.87 keV. The splitting has the sign of eQVzz, for the excited level's tabulated quadrupole moment Q of −132 mb (Stone, IAEA, INDC(NDS)-0833, 2021).", "The isomer shift is against CaSnO₃ or SnO₂, from the density at the nucleus by a straight line that is fitted to the measured shifts of 27 sites. How well it ranks similar crystals hasn't been tested.", "Spin–orbit coupling is left out, which can move the gradients at and beside Sn and Te. In our tests it moved some heavy elements' by next to nothing, and Bi's in Bi₂Se₃ by over half."], "structure": {"origin_choice": 2, "cell": {"a": 4.076, "c": 8.995}, "sites": [["Sc", "2c", 0.25, 0.25, 0.2788], ["Sn", "2a", 0.75, 0.25, 0], ["Te", "2c", 0.25, 0.25, 0.6234]], "relaxed_in": "r²SCAN+rVV10", "starting_structure": "a calculated one from the Alexandria database"}, "values": {"sites": {"Sn": {"isomer_shift_mm_per_s": 2.09, "quadrupole_splitting_mm_per_s": 1.32, "Vzz_1e21_V_per_m2": -16.0, "asymmetry": 0, "Vzz_axis": "along c"}}}, "ground_state": {"method": "r²SCAN+rVV10", "program": "dft", "energy_above_hull_meV_per_atom": 83, "magnetic_order": "none"}, "notes_on_the_results": {"notes": ["At Sn, a coarser mesh of k-points changes the quadrupole splitting by 0.09 mm/s.", "By Löwdin's projections, Sn's valence shell holds 1.42 s and 2.83 p electrons, of which the p orbital along the axis of Vzz holds 1.16 electrons, and the two across it 0.83 each on average. These counts move charge from anions to cations, so they compare only between sites with like neighbours, and to about 0.03 electron. In our tests such counts followed large changes of a gradient, but not always those of about 10%. In a few test crystals an s electron was worth about +3.6 mm/s of shift, and a p electron −0.4."]}, "run_times": {"this_property": ["r²SCAN+rVV10 single point with electric field gradients (6 atoms, 2,700 k-points): 12 s on 16 vCPUs (AMD EPYC).", "r²SCAN+rVV10 single point with electric field gradients (6 atoms, 1,210 k-points): 19 s on 4 vCPUs (AMD EPYC).", "r²SCAN+rVV10 single point (6 atoms, 576 k-points): 12 s on 4 vCPUs (AMD EPYC).", "Together these used 5.3 vCPU-minutes."]}}